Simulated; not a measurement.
{"formula": "GaVO2", "space_group": "C2/m", "property": "altermagnetism and spin splitting", "method": {"name": "r²SCAN+U (U = 1 eV on V)", "program": "dft", "known_error": "Its classing of a given order agreed with a second analysis for all 137 antiferromagnets in our tests, so it is as sure as the calculated order and structure."}, "notes": ["The remaining notes are on the crystal's structure and ground state.", "r²SCAN+U can choose the wrong magnetic order, or give one to a crystal that really has none.", "With a U, an order of the d orbitals can distort a crystal far more than it really does."], "caution": "The crystal's structure or ground state is in some doubt; see the notes after the results.", "values": {"is_altermagnet": false, "largest_spin_moment_within_a_sphere_μB": 1.46}, "structure": {"cell": {"a": 5.069, "b": 2.898, "c": 6.461, "beta": 104.19}, "sites": [["Ga", "2a", 0, 0, 0], ["V", "2d", 0, 0.5, 0.5], ["O", "4i", 0.1063, 0, 0.326]], "relaxed_in": "r²SCAN+U (U = 1 eV on V)", "starting_structure": "a calculated one from the Alexandria database"}, "ground_state": {"method": "r²SCAN+U", "program": "dft", "energy_above_hull_meV_per_atom": 179, "magnetic_order": "antiferromagnetic"}, "notes_on_the_results": {"notes": ["In the calculated order, spins are parallel out to 2.90 Å, and opposed in all of the V–V pairs at 2.92 Å. The real crystal's pattern can be another.", "It isn't an altermagnet, since a translation takes one spin's atoms to the other's, which makes the two spins' bands the same at every k-point. None of the orders that were searched is one.", "The remaining notes are on the crystal's structure and ground state.", "The crystal's relaxation began in space group R-3m with 4 atoms in the primitive cell, and didn't keep that symmetry.", "The crystal comes out as a metal with its U, which suits insulators: a U favours moments, and an order of charges or orbitals that would open a gap can be missed."]}}